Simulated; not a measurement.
{"formula": "ScHfCo2", "space_group": "P4/mmm", "property": "electric field gradients and quadrupole couplings", "method": {"name": "r²SCAN", "program": "dft", "known_error": "In our tests on 74 crystals, none a known magnet or with a U, 83 quadrupole couplings lay typically 10% from the measured ones, but small ones can be far off, and in four salts with nearly degenerate d orbitals Fe's Mössbauer splittings were mostly 1.6 to 3 times too large."}, "notes": ["The gradients are for atoms at rest. Vzz is the tensor's principal value of largest size. A coupling is the size of eQVzz/h, for the isotope's tabulated quadrupole moment Q (Stone, IAEA, INDC(NDS)-0833, 2021).", "Spin–orbit coupling is left out, which can move the gradients at and beside Hf. In our tests it moved some heavy elements' by next to nothing, and Bi's in Bi₂Se₃ by over half.", "The gradients are those of the magnetic state, whose order, uneven filling of the orbitals or slight distortion can give a site a gradient or an asymmetry that the structure's symmetry forbids. Where it makes a site's atoms differ, the largest is given. An NQR line leaves out the hyperfine field of that order, which would split it.", "The remaining notes are on the crystal's structure and ground state.", "r²SCAN can give a metal moments that are too large, or that the real one lacks, and can choose the wrong order."], "caution": "Some of these results are doubtful; see the notes after them.", "values": {"sites": {"Sc": {"Vzz_1e21_V_per_m2": 0.62, "asymmetry": 0.0, "Vzz_axis": "along c", "isotope": "45Sc", "quadrupole_coupling_size_MHz": 3.3, "highest_NQR_line_MHz": 0.707}, "Hf": {"Vzz_1e21_V_per_m2": -3.47, "asymmetry": 0.0, "isotope": "177Hf", "quadrupole_coupling_size_MHz": 283, "highest_NQR_line_MHz": 60.6}, "Co": {"Vzz_1e21_V_per_m2": -0.15, "asymmetry": 0.15, "isotope": "59Co", "quadrupole_coupling_size_MHz": 1.56, "highest_NQR_line_MHz": 0.333}}}, "structure": {"cell": {"a": 4.46, "c": 3.143}, "sites": [["Sc", "1a", 0, 0, 0], ["Hf", "1c", 0.5, 0.5, 0], ["Co", "2e", 0, 0.5, 0.5]], "relaxed_in": "r²SCAN", "starting_structure": "a calculated one from the Open Quantum Materials Database"}, "ground_state": {"method": "r²SCAN", "program": "dft", "energy_above_hull_meV_per_atom": 0, "magnetic_order": "ferromagnetic"}, "notes_on_the_results": {"notes": ["At Hf and Co, a coarser mesh of k-points may change the gradient by up to a quarter, or by 0.04 × 10²¹ V/m² where it is small."]}, "run_times": {"this_property": ["r²SCAN single point with electric field gradients, 2 runs (4 atoms, spin-polarised): 23 s (5,832 k-points) and 50 s (15,552 k-points) on 16 vCPUs (AMD EPYC)."]}}